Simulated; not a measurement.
{"formula": "Ti6RhTe2", "space_group": "P-62m", "property": "relaxed structure and formation energy", "method": {"name": "r²SCAN", "program": "dft", "known_error": "On compounds other than oxides and halides in our tests, it missed measured formation enthalpies by 0.06 eV per atom and volumes by 1.6% on average. Its competing phases and elements may have used any of our builds. Put on one zero, their energies agreed within 0.13 meV per atom in nine of ten, but about one magnetic run in fifty ended in another state."}, "notes": ["A learned potential took the relaxation's first steps, and DFT finished it. No distortion of lower symmetry was looked for, except any that an order of spins or orbitals brings, so the crystal may be unstable against one.", "The values with spin–orbit coupling rest on a further run, with no atom moved. All the others leave it out.", "The hull is built from a list of measured and predicted phases of these elements, in the same method. Most of those were relaxed by a learned potential and then loosely by DFT, which in a few left the potential's cell as it was.", "In our tests the cohesive energies of 22 transition metals missed by 0.4 eV per atom on average, and a compound carries its elements' errors in proportion.", "The states at the Fermi level are averaged over about 0.1 eV.", "A label such as Ti1 counts that element's sites, in the structure's order.", "The formation energy is relative to ω-Ti (lower in r²SCAN than its usual form), fcc Rh and trigonal Te.", "Our list of phases has no other structure of this formula, so none was compared."], "structure": {"cell": {"a": 7.289, "c": 3.488}, "sites": [["Ti", "3f", 0.4046, 0, 0], ["Ti", "3g", 0.7522, 0, 0.5], ["Rh", "1a", 0, 0, 0], ["Te", "2d", "1/3", "2/3", 0.5]], "relaxed_in": "r²SCAN", "before_relaxation": {"source": "a calculated one from the Open Quantum Materials Database", "space_group": "P-62m", "cell": {"a": 7.309, "c": 3.48}, "sites": [["Ti", "3f", 0.4014, 0, 0], ["Ti", "3g", 0.7525, 0, 0.5], ["Rh", "1a", 0, 0, 0], ["Te", "2d", "1/3", "2/3", 0.5]]}}, "values": {"formation_energy_eV_per_atom": -0.541, "energy_above_hull_meV_per_atom": 75, "cohesive_energy_eV_per_atom": 4.77, "band_gap_eV": 0.0, "states_at_fermi_level_per_eV_per_atom": 0.8, "unenhanced_sommerfeld_coefficient_mJ_per_K2_per_mol_of_atoms": 1.88, "density_g_per_cm3": 6.68, "volume_Å3_per_atom": 17.83, "magnetic_order": "none", "list_of_orders": [{"order": "parallel spins", "energy_meV_per_magnetic_atom": -3.9}, {"order": "no moments", "energy_meV_per_magnetic_atom": 0}], "formation_energy_with_spin_orbit_eV_per_atom": -0.535, "band_gap_with_spin_orbit_eV": 0.0, "states_at_fermi_level_with_spin_orbit_per_eV_per_atom": 0.8, "dimensions_of_bonding": 3, "is_polar": false, "nearest_neighbours_Å": {"Ti–Rh": 2.51, "Ti–Te": 2.79}, "neighbours": {"Ti1": "4 Te at 2.82 Å, 1 Rh at 2.95 Å and 8 Ti (2 at 3.08, 4 at 3.11 and 2 at 3.49 Å)", "Ti2": "2 Rh at 2.51 Å (88° apart), 2 Te at 2.79 Å and 10 Ti at 3.08 to 3.49 Å", "Rh": "9 Ti (6 at 2.51 and 3 at 2.95 Å)", "Te": "9 Ti (3 at 2.79 and 6 at 2.82 Å)"}, "shortest_distances_of_other_pairs_Å": {"Rh–Rh": 3.49}, "lowest_mixture_of_other_formulas": [{"formula": "Ti5Te4", "space_group": "I4/m", "share_of_atoms": 0.5, "formation_energy_eV_per_atom": -0.788, "structure_is_from": "the Materials Project"}, {"formula": "Ti2Rh", "space_group": "I4/mmm", "share_of_atoms": 0.333, "formation_energy_eV_per_atom": -0.667, "structure_is_from": "the Materials Project"}, {"formula": "Ti", "share_of_atoms": 0.167}], "energy_above_that_mixture_meV_per_atom": 75}, "notes_on_the_results": {"notes": ["Through its 4 Te, Ti1 shares edges with 8 Ti, and corners with 16 Ti (Ti–Te–Ti 67 to 142°). Through its 2 Te, Ti2 shares edges with 2 Ti, and corners with 12 Ti (Ti–Te–Ti 67 to 142°). That count leaves out Rh.", "This is the lowest state found from seven collinear starts. The list's distances and energies, per magnetic atom, are from rougher runs with fewer k-points, on the structure relaxed from parallel spins. With the two compared states relaxed and with the full k-points, the lowest of them loses its moments. The atoms that count as magnetic here are half of the Ti."]}, "run_times": {"relaxation_and_ground_state": ["The learned potential PET-MAD, first guess at the structure, which DFT may not use (9 atoms): 17 s on 4 vCPUs (AMD EPYC).", "r²SCAN single point, 18 runs: from 10 s (9 atoms, 250 k-points, light settings) to 64 s (9 atoms, 686 k-points, spin-polarised) on 4 vCPUs (AMD EPYC), summing to 10 min.", "r²SCAN single point, 3 runs (18 atoms, 180 k-points, spin-polarised, light settings): 43 to 52 s each on 16 vCPUs (AMD EPYC), summing to 2.4 min.", "r²SCAN relaxation (9 atoms, 275 k-points, 6 steps): 30 s on 4 vCPUs (AMD EPYC).", "r²SCAN single point with band energies (9 atoms, 396 k-points, bands at 140 k-points): 12 s on 16 vCPUs (AMD EPYC).", "r²SCAN single point with density of states (9 atoms, 144 k-points, 1,152-point k-mesh for the density of states): 17 s on 4 vCPUs (AMD EPYC).", "r²SCAN+SOC single point with density of states (9 atoms, 144 k-points, 1,152-point k-mesh for the density of states): 22 s on 16 vCPUs (AMD EPYC).", "Together these used 93 vCPU-minutes."]}}